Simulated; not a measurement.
{"film": "NiAl", "face": "NiAl(110)", "precursor": "Ni(CH2CHCH2)2", "co_reactants": ["Al(C2H5)3"], "about": "A calculated cycle of thermal atomic layer deposition (ALD), in growth on one face of the film itself, so it says nothing of nucleation on another material. Its values are calculated, and use a measurement only where they say so. The precursor and the process may never have been tried, and volatility wasn't calculated. * marks an adsorbed species, (g) a gas and (s) a solid. Formulas show which atoms are joined, and no multiple bonds.", "caveat": "In rev-vdW-DF2's tests of this slab with Cl, CO and an adatom, a finer k-mesh than the energies' moved an energy of adsorption by up to 0.02 eV (1.2%), a wider cell (where the site was the same) by 0.01 eV (1.1%), and more held layers by 0.04 eV (2.9%), where the percentages are of those energies' mean size.", "series": ["Thermal ALD on NiAl(110) with Al(C2H5)3, in which the metal's precursor changes", "Thermal ALD on NiAl(110) from Ni(CH2CHCH2)2, in which the co-reactant changes", "Thermal ALD from Ni(CH2CHCH2)2 and Al(C2H5)3, in which the film or its face changes"], "conditions": "Ni(CH2CHCH2)2 at 10 Pa for 2 s, then Al(C2H5)3 at 100 Pa for 10 s, each followed by 5 s in vacuum. Single Al(C2H5)3 units are in equilibrium with larger molecules, which are taken to land as such units with no barrier.", "method": {"slab": "The slab was cut from the crystal at rev-vdW-DF2's lattice (a = 2.881 Å), and is 6.2 Å thick, with its lowest 50% of atoms held and Al and Ni outermost. In rev-vdW-DF2 it had the lowest surface energy of 8 endings of 5 low-index faces that aren't polar, each in its smallest cell, at chemical potentials midway between those of the film's equilibria with its two neighbouring solids.", "dft": "Plane-wave PAW DFT in our DFT code. Each adsorbed fragment and each step was calculated alone on a slab about 11 to 14 Å wide. Learned potentials proposed poses and paths, and rev-vdW-DF2 gave the structures and the adsorbates' harmonic vibrations. r²SCAN+rVV10, optB88-vdW and RPBE are single points on those. optB88-vdW is close kin to rev-vdW-DF2, so their agreement shows little. RPBE has no dispersion, and can leave a molecule unbound on those structures, which acts as a false barrier to its landing, so its kinetics means little for bulky precursors.", "network": "The steps were listed by rule: the loss of each ligand, the scissions of small fragments, chosen transfers of H and of ligands, and the ways to volatile products. A step outside that list may be faster. A metal complex or silane that any of our cycles doses is taken only in the pose in which it lands, even where a step makes it on the face. Some have a form that is lower by 0.2 to about 2 eV, so such a step can be far too slow. A larger ligand breaks down only by the one or two routes that a rough search with the learned potential PET-MAD found easiest, and takes H in one order. That choice matters: for one Ru precursor, adding other cycles' carbon fragments cut the growth 7 to 600 times, and the precursor's own deposition thousands of times. The co-reactant by itself runs on all this cycle's steps, which depend on the precursor's ligands, so its own deposit, and whether growth counts as self-limited, can differ greatly between cycles on one face.", "rates": "Harmonic transition-state theory, on the adsorbates' own modes less a saddle's lowest, with those under 50 cm⁻¹ raised to that, and ideal gases with their full entropy. There's no tunnelling, and equivalent paths count once. Diffusion and a molecule's landing in its adsorbed state are assumed to have no barrier. An atom joins or leaves a solid, with no barrier, as a bare adatom. On a flat face a lone one usually lies well above the solid, so the last ligand may leave more easily at a real step or island. A metal atom can also do so with one of the face's O, as at a kink, and in a further run with one halogen. Either can give etching, which may or may not be real. Where DFT's layers of a compound film's own elements, or of Al or Zn, gather into islands, atoms also pass straight between those and the solids, which can speed etching as well as growth, though a step's values are a lone adatom's. Other atoms first have to leave theirs.", "simulation": "Our own mean-field rate equations, with 15 sites a nm² and nothing fitted to measurements, ran from the clean face for up to 100 cycles. Residues can go on building up for thousands, so even a growth that isn't marked as still changing may later fall, or stop. By-products never return, one with a metal, Si or B but no C or H leaves no faster than its vapour pressure in that functional allows (where it isn't also a reactant, and the calculated solids and 100 Pa of O2 can make it up; RPBE's is often many powers of ten above the others', and can give false etching), and the face keeps its structure. In a cycle, residues stay on top and block the face, and a solid that their chemical potentials favour is only noted. The precursor was also run by itself, on the steps that all its cycles on this face share, and once more with its metal's carbides, nitrides, oxides and phosphides free to grow and one atomic layer of the film within reach. Any carbon of its own can also become graphite, with no barrier, in a third such run, and in no other. In those three its own O, and its N except on a nitride, are crowded as its other fragments are. No other solid has a surface of its own, so the model can miss the growth of an oxide that ends a real window. The cycles ended sooner only where they repeated exactly, or were very slow to integrate. Any others are marked as still changing if their deposit varied by over 5% plus 0.005 atoms a nm² in the last 30, unless they swing. A swing's mean can depend on the time steps. The metal and each calculated compound of the film's two elements can grow, with no barrier to nucleation or to mixing, though a bare metal atom reaches a compound only through its pure solid, and one atomic layer of the earlier film can react in each cycle, or in the whole of a reactant's run by itself. Many windows rest on that depth. Bare foreign adatoms that are under 1e-20 a site name no solid, unless the face also holds islands of them, or bare carbon chains.", "crowding": "A fragment's binding weakens as in DFT's layers of it, or of one with the same two or more atoms other than H, and steeply beyond the densest, which a small cell can make too sharp for a large ligand. Any other, and NH3, is raised by the layer's spreading pressure times its van der Waals footprint, and if it's volatile by at most its binding. Any attraction in DFT's layers is left out, unless single atoms gather into islands. A gas with a calculated vapour pressure counts as volatile above 1e-4 Pa, a sharp switch that can itself start or stop the growth. Only this cycle's own layers lend their curves, so another cycle on this face may crowd the same fragment differently. A molecule that may lie on top of the layer takes almost no room, so one that evaporates slowly can pile up past a layer. A metal complex's saddle is raised as its reactants are, and any other by the mean of its two sides. There are no hydrogen bonds between unlike species, so NH3 and H2O are hindered too much. In 5678 of our rev-vdW-DF2 calculations of a fragment or a saddle in a layer of another, made after this rule was chosen, the mean rise was 0.52 eV, and 0.80 eV by this rule, whose mean error was 0.50 eV (77% of the rises' mean size). 40% of those layers were of O, CO, Cl or F, and 75% on pure metals. A full layer can jam, since a step's products need their whole size in it, which can give a false lack of growth. Growth can be very sensitive to those sizes: making one residue 7% smaller cut one cycle's a hundredfold, and giving fragments that differ only in H their own sizes, in place of one, moved some onsets by over 200 K, in several functionals alike. The model also assumes that H crowds only H, that bare metal atoms crowd only each other, that a co-reactant's own O, N, halogen, Si, B, Al or Zn species crowd only each other (but for O beside a halide or oxide precursor), and that all the rest crowd each other. In DFT's layers those groups do crowd each other. The assumption stands in for a real layer's defects and for reactions on top of it, so the groups' amounts can add up to more than a real face holds. One further run has a single group. Where a layer was calculated in two cells, and its lone fragment binds more strongly in the wider one than in the narrower, that gain is left out, as is any smaller repulsion."}, "checks_against_measurements": ["This model missed our pass mark against published processes (70% of each outcome right, and temperatures within 50 K, better than guessing their median and 75% in order). So did an earlier version, whose cases guided its changes. It ran at its own doses, on flat faces, and is fitted to no case, but wasn't built blind to any. Growth counted, self-limited or not, at any temperature that the paper tried, unless one foreign solid stayed favoured. The figures are rev-vdW-DF2's. Its new cases are too few for a pass. Of 6 processes that grew the metal, it grew it in 3, but all of those are just old cases with one more dose. In 6 that grew an oxide or a nitride, it grew no metal, but nothing else either. For 7 precursors, its temperatures of decomposition were a mean 219 K from the published ones (42% of the absolute temperature; +162 K with its sign), or 120 K (23%; +40 K) if their carbon can become graphite, against 85 K for guessing their median. Many of the published ones are only upper bounds, and one is disputed. On the old cases, which are no test of the changes, it grew the metal in 19 of the 24 that did (RPBE in 4, and rev-vdW-DF2 in 2 if every adsorbate crowds every other), and wrongly in 3 of the 11 that didn't. It was off by 78 K (16%; +58 K) in 18 lowest reported temperatures of growth, against 47 K for guessing, and by 267 K (50%; +255 K) in 8 of decomposition, or 126 K (24%; +37 K) with graphite, against 86 K. Temperatures outside 50 to 650 °C count as those ends, and without graphite 9 of the 15 precursors didn't decompose below 650 °C. Most of the processes that grew the metal burn the ligands of Ru, Rh or Ir, and none confirms the model's growth from a chloride, or of a silicide or an aluminide.", "Against the tabulated enthalpies of 26 whole reactions of 12 precursors (halides, carbonyls and RuO₄), for each molecule of precursor, the mean absolute error was 1.57 eV (47% of the mean size) in rev-vdW-DF2, 1.59 (47%) in r²SCAN+rVV10, 1.94 (57%) in optB88-vdW and 1.76 (52%) in RPBE. Every one was too far uphill in every method, so the methods' spread doesn't show this error. VASP repeated three of them in all but RPBE, and was a further 0.05 to 0.36 eV uphill (2% to 13% of the error). In rev-vdW-DF2, 93 differences between them of over 0.3 eV (5.1 on average) were 15% off, and 95% had the right sign. So rev-vdW-DF2 missed our pass mark (0.5 eV and 15%). For 3 that burn two precursors' ligands, the mean absolute error was 5.53 eV (8.9% of the mean size) in rev-vdW-DF2, 4.46 (7.1%) in r²SCAN+rVV10, 5.67 (9.1%) in optB88-vdW and 4.88 (7.8%) in RPBE. So rev-vdW-DF2 missed our pass mark (the same).", "Against 15 barriers of small molecules on Ru, Rh, Ir and NiAl, derived from measurements (three are those of functionals that match molecular beams, one of them RPBE), the mean absolute error was 0.41 eV (46% of the mean size) in rev-vdW-DF2, 0.50 (55%) in r²SCAN+rVV10, 0.35 (39%) in optB88-vdW and 0.16 (18%) in RPBE. On average rev-vdW-DF2 put the 7 from the gas 0.56 eV (77%) too low, the 5 splittings on the surface 0.29 eV (31%) too low and the 3 recombinations 0.28 eV (22%) too high. In rev-vdW-DF2, 29 differences between them of over 0.2 eV (0.87 on average) were 58% off, and 86% had the right sign. So rev-vdW-DF2 missed our pass mark (0.2 eV and 25%, with differences under 50% off and 85% right in sign). RPBE met it. Trends between faces are barely tested. No measured case had a halogen, a precursor or a large ligand, or was on Mo or a silicide.", "Against 9 binding energies of H, O and small molecules on Ru, Rh and Ir, derived from measurements, the mean absolute error was 0.33 eV (29% of the mean size) in rev-vdW-DF2, 0.49 (43%) in r²SCAN+rVV10, 0.33 (29%) in optB88-vdW and 0.29 (25%) in RPBE. In rev-vdW-DF2, all of them were too strong. RPBE's error is mostly that of NH₃ and two alkanes, which it binds too weakly or not at all. In rev-vdW-DF2, 7 differences between them of over 0.2 eV (0.61 on average) were 25% off, and 100% had the right sign. So rev-vdW-DF2 missed our pass mark (0.2 eV and 25%, with differences under 50% off and 85% right in sign). Trends between faces are barely tested. No measured case had a halogen, a precursor or a large ligand, or was on Mo or a compound."], "this_network": {"fragments": 35, "steps": {"with a saddle": 49, "with no saddle on their lowest proposed path": 1}, "layers": 10}, "how_steps_are_given": "Each functional's list is the reaction energy and the barrier (electronic, in eV), and log10 of the rate constant per second at 200, 300 and 400 °C. All are for the bare face, and count from reactants that lie apart, so crowding changes them. A rate is the constant times each reactant's coverage, and a landing's is for one site at its dose's pressure. The bonds and the prefactor are rev-vdW-DF2's, and the prefactor goes with the electronic barrier at 300 °C. The lists of fastest steps rank only scissions, chosen transfers and desorption, and not additions or most other reverse steps, which may be faster.", "cycle": {"simulation": "rev-vdW-DF2's at 250 °C", "outcome": "self-limited growth, off the film's composition, with solid C favoured", "its last cycle's balance for each Ni atom, to two figures, without traces but with side reactions, which an endless supply of gas can make huge": "2.4 Al(C2H5)3(g) + Ni(CH2CHCH2)2(g) → 0.39 Ni2Al3(s) + 0.065 Ni3Al4(s) + 0.023 NiAl(s) + 0.97 Al(CH2CHCH2)(C2H5)2(g) + 4.2 C2H4(g) + 2.7 C2H2(g) + 4.8 H2(g)", "route": "One closed route along that cycle's net flows, for one unit of Ni2Al3. Others run beside it, so its net reaction needn't be the balance.", "net": {"reaction": "5 Al(C2H5)3(g) + 2 Ni(CH2CHCH2)2(g) → Ni2Al3(s) + 2 Al(CH2CHCH2)(C2H5)2(g) + 11 C2H4(g) + 3 C2H2(g) + 15/2 H2(g)", "electronic energy, and free energy at 200, 300 and 400 °C with each gas at 1 bar, in eV": {"rev-vdW-DF2": [11.94, -0.37, -2.51, -4.64], "r²SCAN+rVV10": [13.39, 1.08, -1.05, -3.18], "optB88-vdW": [11.87, -0.44, -2.57, -4.7], "RPBE": [10.88, -1.43, -3.56, -5.69]}, "agreement": "The functionals agree on the sign at 300 °C, where they differ by up to 2.51 eV, or 104% of its mean size.", "by_other_methods": {"about": "Enthalpy at 298 K, partly from measurement. The gases and the solid's free atoms are in each method, in Gaussians, with rev-vdW-DF2's vibrations. The atoms condense by their elements' measured enthalpies of sublimation (CRC Handbook, 2000), and a compound forms from its elements in rev-vdW-DF2. It has no spin–orbit coupling, whose lowering of a heavy atom would put deposition further downhill. No rate or simulation uses it. Against the tabulated enthalpies of 12 reductions of gaseous halides and oxides by H₂, the mean absolute error was 0.46 eV (20% of the mean size) in ωB97M-V, 0.55 (23%) in ωB97M(2) and 0.35 (15%) in CCSD(T). So ωB97M-V missed our pass mark (0.5 eV and 15%). On the 26 reactions by which the slabs' methods were checked, the mean absolute error was 0.72 eV (21% of the mean size) in ωB97M-V, 0.85 (25%) in ωB97M(2) and 0.32 (9.4%) in CCSD(T). On the 3 that burn ligands, the mean absolute error was 1.68 eV (2.7% of the mean size) in ωB97M-V, 1.68 (2.7%) in ωB97M(2) and 0.32 (2.1%) in CCSD(T) (on the 1 that gave a value). No scored case had Rh or Ir. The double hybrid ωB97M(2) can break down on Ni and Co complexes: it gives 4.0 eV for Ni(CO)4 → Ni + 4 CO, over twice CCSD(T)'s 1.9. No scored case had Co.", "enthalpy_at_25_°C_eV": {"CCSD(T)": 10.08, "ωB97M-V": 9.4, "ωB97M(2)": 12.85}}}, "doses": [{"dose": "Ni(CH2CHCH2)2", "sum": "2 Ni(CH2CHCH2)2(g) + 2 Al(C2H5)* + 3 Al* → Ni2Al3(s) + Al(CH2CHCH2)(C2H5)2(g) + Al(CH2CHCH2)* + 3 C2H2(g) + 2 H2(g)", "steps": [{"step": "Ni(CH2CHCH2)2(g) → Ni(CH2CHCH2)2*", "times": "2", "rev-vdW-DF2": [-0.97, 0.0, 3.8, 3.8, 3.8], "r²SCAN+rVV10": [-1.1, 0.0, 3.8, 3.8, 3.8], "optB88-vdW": [-0.99, 0.0, 3.8, 3.8, 3.8], "RPBE": [0.56, 0.56, -7.2, -6.0, -5.2]}, {"step": "Ni(CH2CHCH2)2* → Ni(CH2CHCH2)* + CH2CHCH2*", "times": "2", "rev-vdW-DF2": [-0.45, 0.13, 11.9, 12.2, 12.5], "r²SCAN+rVV10": [-0.48, 10.9, 11.4, 11.7], "optB88-vdW": [-0.46, 0.04, 12.9, 13.0, 13.1], "RPBE": [-0.67, 0.0, 13.0, 13.1, 13.1], "bonds_at_the_saddle": "Ni–C 2.50 Å", "log10_prefactor": 13.3}, {"step": "Ni(CH2CHCH2)* → Ni(CH2CHCH)* + H*", "times": "2", "rev-vdW-DF2": [0.55, 1.24, 0.4, 2.4, 3.9], "r²SCAN+rVV10": [0.41, 1.19, 1.0, 2.9, 4.3], "optB88-vdW": [0.65, 1.39, -1.2, 1.1, 2.7], "RPBE": [0.95, 1.52, -2.5, 0.0, 1.8], "bonds_at_the_saddle": "C–H 1.62 Å", "log10_prefactor": 13.3}, {"step": "Ni(CH2CHCH)* → Ni* + CH2CHCH*", "times": "2", "rev-vdW-DF2": [0.49, 0.89, 3.6, 5.3, 6.4], "r²SCAN+rVV10": [0.56, 1.04, 2.0, 3.9, 5.3], "optB88-vdW": [0.48, 0.83, 4.2, 5.7, 6.8], "RPBE": [0.56, 0.87, 3.8, 5.4, 6.5], "bonds_at_the_saddle": "Ni–C 2.42 Å", "log10_prefactor": 13.1}, {"step": "Al(C2H5)* + CH2CHCH2* → Al(CH2CHCH2)(C2H5)*", "note": "Its lowest proposed path had no saddle. Any further barrier is the height of a pose on that path over the lowest one.", "rev-vdW-DF2": [-0.04, 0.2, 10.7, 11.1, 11.4], "r²SCAN+rVV10": [0.06, 0.13, 11.4, 11.7, 11.9], "optB88-vdW": [-0.14, 0.25, 10.1, 10.7, 11.0], "RPBE": [-0.06, 0.39, 8.7, 9.4, 10.0], "log10_prefactor": 12.9}, {"step": "Al(CH2CHCH2)(C2H5)* → Al(CH2CHCH2)* + C2H5*", "rev-vdW-DF2": [0.54, 4.3, 5.8, 6.9], "r²SCAN+rVV10": [0.58, 0.91, 3.5, 5.2, 6.3], "optB88-vdW": [0.53, 0.81, 4.5, 6.0, 7.1], "RPBE": [0.41, 0.83, 4.3, 5.9, 7.0], "bonds_at_the_saddle": "Al–C 2.64 Å", "log10_prefactor": 13.2}, {"step": "Al(C2H5)* + C2H5* → Al(C2H5)2*", "rev-vdW-DF2": [-0.32, 0.11, 10.6, 10.8, 10.9], "r²SCAN+rVV10": [-0.33, 0.02, 11.6, 11.6, 11.6], "optB88-vdW": [-0.32, 0.15, 10.2, 10.4, 10.6], "RPBE": [-0.27, 0.34, 8.1, 8.7, 9.2], "bonds_at_the_saddle": "Al–C 3.11 Å", "log10_prefactor": 11.7}, {"step": "Al(C2H5)2* + CH2CHCH2* → Al(CH2CHCH2)(C2H5)2*", "rev-vdW-DF2": [0.17, 0.32, 8.4, 9.0, 9.5], "r²SCAN+rVV10": [0.15, 0.33, 8.4, 9.0, 9.4], "optB88-vdW": [0.15, 0.33, 8.4, 9.0, 9.4], "RPBE": [0.42, 0.42, 7.4, 8.2, 8.7], "bonds_at_the_saddle": "Al–C 3.39 Å", "log10_prefactor": 11.9}, {"step": "Al(CH2CHCH2)(C2H5)2* → Al(CH2CHCH2)(C2H5)2(g)", "rev-vdW-DF2": [1.49, 1.49, 3.1, 5.7, 7.6], "r²SCAN+rVV10": [1.72, 1.72, 0.5, 3.7, 5.8], "optB88-vdW": [1.48, 1.48, 3.2, 5.8, 7.7], "RPBE": [-0.12, 0.0, 13.0, 13.1, 13.1], "log10_prefactor": 18.8}, {"step": "CH2CHCH* → CHCHCH* + H*", "times": "2", "rev-vdW-DF2": [0.04, 0.65, 7.4, 8.4, 9.1], "r²SCAN+rVV10": [-0.08, 0.66, 7.2, 8.3, 9.1], "optB88-vdW": [0.07, 0.68, 7.1, 8.2, 9.0], "RPBE": [0.17, 0.71, 6.7, 7.9, 8.7], "bonds_at_the_saddle": "C–H 1.83 Å", "log10_prefactor": 14.1}, {"step": "CHCHCH* → C2H2* + CH*", "times": "2", "rev-vdW-DF2": [0.06, 0.96, 3.2, 4.9, 6.1], "r²SCAN+rVV10": [0.0, 0.92, 3.6, 5.3, 6.4], "optB88-vdW": [0.09, 1.05, 2.2, 4.1, 5.4], "RPBE": [0.0, 0.91, 3.8, 5.4, 6.5], "bonds_at_the_saddle": "C–C 1.90 Å", "log10_prefactor": 13.4}, {"step": "2 CH* → C2H2*", "rev-vdW-DF2": [-0.52, 0.97, 2.6, 4.4, 5.7], "r²SCAN+rVV10": [-0.52, 1.05, 1.7, 3.7, 5.1], "optB88-vdW": [-0.5, 0.96, 2.7, 4.5, 5.8], "RPBE": [-0.55, 0.98, 2.5, 4.3, 5.6], "bonds_at_the_saddle": "C–C 2.20 Å", "log10_prefactor": 13.0}, {"step": "C2H2* → C2H2(g)", "times": "3", "rev-vdW-DF2": [2.15, 2.15, -5.3, -1.4, 1.3], "r²SCAN+rVV10": [2.46, 2.46, -8.5, -4.1, -1.0], "optB88-vdW": [2.06, 2.06, -4.3, -0.6, 2.0], "RPBE": [1.46, 1.46, 2.0, 4.6, 6.5], "log10_prefactor": 17.5}, {"step": "2 H* → H2*", "times": "2", "note": "Its top is the highest of several saddles.", "rev-vdW-DF2": [0.57, 0.78, 5.4, 6.9, 7.9], "r²SCAN+rVV10": [0.86, 0.87, 4.4, 6.1, 7.3], "optB88-vdW": [0.44, 0.78, 5.5, 7.0, 8.0], "RPBE": [0.36, 0.74, 5.8, 7.3, 8.3], "bonds_at_the_saddle": "H–H 1.26 Å", "log10_prefactor": 13.8}, {"step": "H2* → H2(g)", "times": "2", "rev-vdW-DF2": [0.04, 0.04, 11.8, 11.7, 11.6], "r²SCAN+rVV10": [0.04, 0.04, 11.8, 11.7, 11.6], "optB88-vdW": [0.05, 0.05, 11.6, 11.6, 11.5], "RPBE": [-0.01, 0.0, 12.3, 12.1, 11.9], "log10_prefactor": 12.0}, {"step": "Ni* → Ni(s)", "times": "2", "reaction_energy_eV": {"rev-vdW-DF2": -0.96, "r²SCAN+rVV10": -1.2, "optB88-vdW": -0.92, "RPBE": -0.87}}, {"step": "1/3 Ni(s) + Al* → 1/3 NiAl3(s)", "times": "6", "reaction_energy_eV": {"rev-vdW-DF2": -0.74, "r²SCAN+rVV10": -0.82, "optB88-vdW": -0.7, "RPBE": -0.86}}, {"step": "2/3 NiAl3(s) → 1/3 Ni2Al3(s) + Al*", "times": "3", "reaction_energy_eV": {"rev-vdW-DF2": 0.25, "r²SCAN+rVV10": 0.31, "optB88-vdW": 0.19, "RPBE": 0.4}}]}, {"dose": "Al(C2H5)3", "sum": "5 Al(C2H5)3(g) + Al(CH2CHCH2)* → Al(CH2CHCH2)(C2H5)2(g) + 2 Al(C2H5)* + 3 Al* + 11 C2H4(g) + 11/2 H2(g)", "steps": [{"step": "Al(C2H5)3(g) → Al(C2H5)3*", "times": "5", "rev-vdW-DF2": [-1.2, 0.0, 4.9, 4.8, 4.8], "r²SCAN+rVV10": [-1.37, 0.0, 4.9, 4.8, 4.8], "optB88-vdW": [-1.25, 0.0, 4.9, 4.8, 4.8], "RPBE": [0.16, 0.16, -3.0, -2.5, -2.1]}, {"step": "Al(C2H5)3* → Al(C2H5)2* + C2H5*", "times": "5", "rev-vdW-DF2": [-0.11, 11.1, 11.5, 11.8], "r²SCAN+rVV10": [-0.06, 0.19, 11.3, 11.7, 11.9], "optB88-vdW": [-0.11, 0.27, 10.5, 11.0, 11.3], "RPBE": [-0.32, 0.26, 10.6, 11.1, 11.4], "bonds_at_the_saddle": "Al–C 3.17 Å", "log10_prefactor": 13.4}, {"step": "Al(C2H5)2* → Al(C2H5)* + C2H5*", "times": "4", "rev-vdW-DF2": [0.32, 0.43, 7.0, 7.8, 8.3], "r²SCAN+rVV10": [0.33, 0.35, 7.9, 8.5, 8.9], "optB88-vdW": [0.32, 0.47, 6.6, 7.4, 8.0], "RPBE": [0.27, 0.61, 5.0, 6.1, 6.9], "bonds_at_the_saddle": "Al–C 3.11 Å", "log10_prefactor": 11.5}, {"step": "Al(CH2CHCH2)* + C2H5* → Al(CH2CHCH2)(C2H5)*", "rev-vdW-DF2": [-0.54, 9.2, 9.7, 10.1], "r²SCAN+rVV10": [-0.58, 0.34, 8.7, 9.3, 9.8], "optB88-vdW": [-0.53, 0.28, 9.3, 9.8, 10.1], "RPBE": [-0.41, 0.42, 7.8, 8.6, 9.1], "bonds_at_the_saddle": "Al–C 2.64 Å", "log10_prefactor": 12.3}, {"step": "Al(CH2CHCH2)(C2H5)* → Al(C2H5)* + CH2CHCH2*", "note": "Its lowest proposed path had no saddle. Any further barrier is the height of a pose on that path over the lowest one.", "rev-vdW-DF2": [0.04, 0.24, 10.2, 10.7, 11.0], "r²SCAN+rVV10": [-0.06, 0.07, 12.0, 12.2, 12.3], "optB88-vdW": [0.14, 0.39, 8.6, 9.4, 9.9], "RPBE": [0.06, 0.45, 7.9, 8.8, 9.4], "log10_prefactor": 12.8}, {"step": "Al(C2H5)2* + CH2CHCH2* → Al(CH2CHCH2)(C2H5)2*", "values": "as above"}, {"step": "Al(CH2CHCH2)(C2H5)2* → Al(CH2CHCH2)(C2H5)2(g)", "values": "as above"}, {"step": "Al(C2H5)* → Al* + C2H5*", "times": "3", "rev-vdW-DF2": [1.25, 1.41, -2.5, 0.0, 1.8], "r²SCAN+rVV10": [1.5, 1.6, -4.6, -1.7, 0.4], "optB88-vdW": [1.2, 1.41, -2.5, 0.1, 1.9], "RPBE": [1.52, 1.84, -7.1, -3.8, -1.4], "bonds_at_the_saddle": "Al–C 3.06 Å", "log10_prefactor": 12.4}, {"step": "C2H5* → C2H4* + H*", "times": "11", "rev-vdW-DF2": [0.06, 0.78, 5.2, 6.5, 7.3], "r²SCAN+rVV10": [-0.15, 0.64, 6.7, 7.7, 8.4], "optB88-vdW": [0.21, 0.94, 3.5, 5.0, 6.1], "RPBE": [0.27, 0.94, 3.5, 5.0, 6.1], "bonds_at_the_saddle": "C–H 1.50 Å", "log10_prefactor": 13.3}, {"step": "C2H4* → C2H4(g)", "times": "11", "rev-vdW-DF2": [0.49, 0.49, 11.4, 12.1, 12.6], "r²SCAN+rVV10": [0.65, 0.65, 9.7, 10.7, 11.4], "optB88-vdW": [0.44, 0.44, 12.0, 12.6, 13.0], "RPBE": [-0.11, 0.0, 13.0, 13.1, 13.1], "log10_prefactor": 16.5}, {"step": "2 H* → H2*", "times": "11/2", "values": "as above"}, {"step": "H2* → H2(g)", "times": "11/2", "values": "as above"}]}]}, "competing_reactions": {"fastest_steps_of_each_reactant_and_ligand": {"Ni(CH2CHCH2)2*": [{"step": "Ni(CH2CHCH2)2* → Ni(CH2CHCH2)* + CH2CHCH2*", "values": "as above"}, {"step": "Ni(CH2CHCH2)2* → Ni(CH2CHCH2)2(g)", "rev-vdW-DF2": [0.97, 0.97, 7.8, 9.5, 10.7], "r²SCAN+rVV10": [1.1, 1.1, 6.4, 8.3, 9.7], "optB88-vdW": [0.99, 0.99, 7.5, 9.3, 10.5], "RPBE": [-0.56, 0.0, 13.0, 13.1, 13.1], "log10_prefactor": 18.0}, {"step": "Ni(CH2CHCH2)2* → Ni(CH2CHCH2)(CH2CHCH)* + H*", "rev-vdW-DF2": [-0.47, 0.64, 7.4, 8.4, 9.1], "r²SCAN+rVV10": [-0.69, 0.57, 8.2, 9.1, 9.7], "optB88-vdW": [-0.31, 0.77, 6.0, 7.3, 8.2], "RPBE": [-0.46, 0.75, 6.3, 7.5, 8.4], "bonds_at_the_saddle": "C–H 1.79 Å", "log10_prefactor": 14.1}], "Al(C2H5)3*": [{"step": "Al(C2H5)3* → Al(C2H5)2* + C2H5*", "values": "as above"}, {"step": "Al(C2H5)3* → Al(C2H5)3(g)", "rev-vdW-DF2": [1.2, 1.2, 6.4, 8.5, 9.9], "r²SCAN+rVV10": [1.37, 1.37, 4.5, 6.9, 8.6], "optB88-vdW": [1.25, 1.25, 5.8, 8.0, 9.5], "RPBE": [-0.16, 0.0, 13.0, 13.1, 13.1], "log10_prefactor": 19.0}], "CH2CHCH2*": [{"step": "CH2CHCH2* → CH2CHCH* + H*", "rev-vdW-DF2": [0.18, 0.87, 4.7, 6.0, 7.0], "r²SCAN+rVV10": [0.0, 0.78, 5.6, 6.8, 7.7], "optB88-vdW": [0.27, 0.97, 3.6, 5.2, 6.2], "RPBE": [0.43, 1.09, 2.3, 4.1, 5.3], "bonds_at_the_saddle": "C–H 1.79 Å", "log10_prefactor": 13.7}], "C2H5*": [{"step": "C2H5* → CH3CH* + H*", "rev-vdW-DF2": [0.35, 0.78, 5.6, 6.9, 7.7], "r²SCAN+rVV10": [0.12, 0.67, 6.9, 7.9, 8.6], "optB88-vdW": [0.5, 0.88, 4.5, 5.9, 6.9], "RPBE": [0.62, 1.0, 3.3, 5.0, 6.1], "bonds_at_the_saddle": "C–H 1.88 Å", "log10_prefactor": 13.7}, {"step": "C2H5* → C2H4* + H*", "values": "as above"}, {"step": "C2H5* → CH2* + CH3*", "rev-vdW-DF2": [0.75, 1.4, -1.8, 0.6, 2.4], "r²SCAN+rVV10": [0.45, 1.27, -0.5, 1.7, 3.3], "optB88-vdW": [0.91, 1.53, -3.2, -0.5, 1.4], "RPBE": [1.13, 1.62, -4.2, -1.3, 0.7], "bonds_at_the_saddle": "C–C 2.12 Å", "log10_prefactor": 12.9}]}, "the_precursor_alone": {"about": "One dose and purge of the precursor on the clean face at 400 °C, in rev-vdW-DF2's simulation.", "gases_given_off_less_taken_up_per_nm2": {"H2(g)": 7.5, "Ni(CH2CHCH2)2(g)": -1.6, "C2H2(g)": 0.59, "CH3CHCH2(g)": 0.017}, "left_on_each_nm2": {"C2*": 4.3}, "one_of_its_routes": "3/2 NiAl(s) + Ni(CH2CHCH2)2(g) → 1/2 Ni5Al3(s) + 3 C2H2(g) + 2 H2(g)", "steps": [{"step": "Ni(CH2CHCH2)2(g) → Ni(CH2CHCH2)2*", "values": "as above"}, {"step": "Ni(CH2CHCH2)2* → Ni(CH2CHCH2)* + CH2CHCH2*", "values": "as above"}, {"step": "Ni(CH2CHCH2)* → Ni(CH2CHCH)* + H*", "values": "as above"}, {"step": "Ni(CH2CHCH)* → Ni* + CH2CHCH*", "values": "as above"}, {"step": "CH2CHCH2* → CH2CHCH* + H*", "values": "as above"}, {"step": "CH2CHCH* → CHCHCH* + H*", "times": "2", "values": "as above"}, {"step": "CHCHCH* → C2H2* + CH*", "times": "2", "values": "as above"}, {"step": "2 CH* → C2H2*", "values": "as above"}, {"step": "C2H2* → C2H2(g)", "times": "3", "values": "as above"}, {"step": "2 H* → H2*", "times": "2", "values": "as above"}, {"step": "H2* → H2(g)", "times": "2", "values": "as above"}, {"step": "Ni* → Ni(s)", "values": "as above"}, {"step": "5/2 NiAl(s) → 1/2 Ni5Al3(s) + Al*", "times": "3/5", "reaction_energy_eV": {"rev-vdW-DF2": 1.19, "r²SCAN+rVV10": 1.42, "optB88-vdW": 1.12, "RPBE": 1.33}}, {"step": "2/3 Ni(s) + Al* → 1/3 Ni2Al3(s)", "times": "3/2", "reaction_energy_eV": {"rev-vdW-DF2": -1.22, "r²SCAN+rVV10": -1.33, "optB88-vdW": -1.2, "RPBE": -1.33}}, {"step": "5/9 Ni2Al3(s) → 2/9 Ni5Al3(s) + Al*", "times": "9/10", "reaction_energy_eV": {"rev-vdW-DF2": 0.91, "r²SCAN+rVV10": 1.05, "optB88-vdW": 0.9, "RPBE": 1.02}}]}, "by_thermodynamics": {"about": "Each reactant's most favourable overall reaction by itself or with the film, whatever its rate, among the calculated solids and this network's gases, by rev-vdW-DF2's free energy at 300 °C.", "Ni(CH2CHCH2)2": {"reaction": "3/2 NiAl(s) + Ni(CH2CHCH2)2(g) → 1/2 Ni5Al3(s) + 7/2 C(s) + 5/2 CH4(g)", "electronic energy, and free energy at 200, 300 and 400 °C with each gas at 1 bar, in eV": {"rev-vdW-DF2": [-4.17, -4.91, -5.05, -5.19], "r²SCAN+rVV10": [-4.21, -4.95, -5.09, -5.23], "optB88-vdW": [-4.21, -4.95, -5.1, -5.23], "RPBE": [-3.55, -4.29, -4.43, -4.57]}, "agreement": "The functionals agree on the sign at 300 °C, where they differ by up to 0.67 eV, or 14% of its mean size."}, "Al(C2H5)3": {"reaction": "2 NiAl(s) + Al(C2H5)3(g) → Ni2Al3(s) + 9/4 C(s) + 15/4 CH4(g)", "electronic energy, and free energy at 200, 300 and 400 °C with each gas at 1 bar, in eV": {"rev-vdW-DF2": [-2.68, -4.12, -4.39, -4.65], "r²SCAN+rVV10": [-2.75, -4.18, -4.45, -4.71], "optB88-vdW": [-2.64, -4.08, -4.34, -4.6], "RPBE": [-2.52, -3.95, -4.22, -4.48]}, "agreement": "The functionals agree on the sign at 300 °C, where they differ by up to 0.23 eV, or 5% of its mean size."}}, "decomposition_in_the_gas": {"method": "Single points in Gaussian bases in our DFT code, on PBE0-D3(BJ) structures, for the single steps that a search with the learned potential OrbMol-v2 found likeliest. Saddles have transition-state theory's rates, and bonds that break without one a ceiling, from rejoining at every collision. The rates are for 10 Pa of the vapour in 100 Pa of N2, and are forward ones alone, so less is lost where the products rejoin. Surfaces, chains and routes of several steps aren't counted, and can be far faster. Against 5 measured rates of silanes' and aluminium alkyls' eliminations at high pressure, the rates were off by a mean factor of 18.1 in ωB97M-V, 19.8 in PBE0-D3(BJ) and 86.0 in r²SCAN-D4. As free-energy barriers, in ωB97M-V, 8 differences between them of over 0.2 eV (0.68 on average) were 29% off, and 100% had the right sign. So ωB97M-V missed our pass mark (tenfold, with differences under 50% off and 85% right in sign). No transition metal's rate was checked, nor the slowing at low pressure. These rates aren't in the simulation.", "Ni(CH2CHCH2)2": {"fastest_at_400_°C": "Ni(CH2CHCH2)2 → Ni + CH2CHCH2CH2CHCH2", "doubts": ["Some of these results are doubtful; see the notes after them."], "log10 of a ceiling on the calculated channels' forward rate per second at 200, 300 and 400 °C": {"ωB97M-V": [-9.1, -4.5, -1.2], "PBE0-D3(BJ)": [-11.0, -6.0, -2.5], "r²SCAN-D4": [-18.6, -11.8, -7.0], "ωB97M(2)": [-25.7, -17.7, -12.1], "CCSD(T)": [-18.4, -12.1, -7.7]}, "notes_on_the_results": {"doubts": ["The fastest channel, Ni(CH2CHCH2)2 → Ni + CH2CHCH2CH2CHCH2, needs a change of spin, so its real rate may be lower by many powers of ten.", "ωB97M-V's energy of Ni(CH2CHCH2)2 → Ni + CH2CHCH2CH2CHCH2 is 84 kJ/mol below CCSD(T)'s 334 (both electronic), so the main value is unsure.", "The energy of Ni(CH2CHCH2)2 → Ni + CH2CHCH2CH2CHCH2 by ωB97M(2) lies 66 kJ/mol outside the other functionals' 250 to 357 (all electronic). Either side may be wrong."]}}, "Al(C2H5)3": {"fastest_at_400_°C": "Al(C2H5)3 → AlH(C2H5)2 + C2H4", "log10 of the calculated channels' forward rate per second at 200, 300 and 400 °C": {"ωB97M-V": [-1.5, 1.0, 2.8], "PBE0-D3(BJ)": [-0.8, 1.6, 3.3], "r²SCAN-D4": [0.5, 2.6, 4.2], "ωB97M(2)": [-2.0, 0.6, 2.4], "CCSD(T)": [-1.8, 0.8, 2.6]}}}}, "simulated_growth": {"about": "Simulated every 25 °C. Growth is the metal's atoms a nm² in the last cycle, and counts from 0.15. It's unlimited, as in chemical vapour deposition, if it's over 30 or if a dose of the precursor by itself still deposits over a quarter as much after 200 to 1,900 s of it, on the shared steps, which lack any traps or routes that this cycle's add. That deposit may then still be changing, by tenfold or more. What one reactant deposits otherwise is named at about that share, and etching is a net loss of the metal. Such rates assume an endless supply of gas. Self-limited growth needn't be saturated, since the cycle may clear the residues that stop a reactant by itself. A window is where growth is self-limited, the metal's share of the deposit is within 9 at.% of the film's, the precursor doesn't go on depositing with its residues, and no foreign solid is named. One is named only if it's favoured at the end of every dose (in unlimited growth, of the precursor's), among the elements and the incomplete set of compounds, nearly all binary, that were calculated. The face also has to hold over one atom a nm² of each of its foreign elements, even if only in whole ligands, so a solid may be favoured within a window too. Of several, the one that gains most for each of its atoms is named, though another may be more stable. Wherever growth passed those tests as self-limited, up to five cycles were also run with the precursor's dose 100 times as long, and likewise with that of any co-reactant with Al or Zn. The precursor's part of a deposit is its metal, and that co-reactant's is all the rest. Unless that part was then under 4.5 atoms a nm², or under 7.5 times the usual growth, whole runs followed with the dose 10 and 100 times as long, and one that swings gives its mean. A rise from one length to the next is steep if each usual dose's length adds over 0.15 atoms a nm², and over a quarter of the usual growth. Growth doesn't count as self-limited where that part passes 45 atoms a nm² (80 for the precursor on a metal, with a co-reactant of Si or B, or with one of Al or Zn where the precursor alone deposits under 0.15) with or after a steep rise, even if it then levels off. Where the hundredfold dose gave under 45, but over 13.5 and over 22.5 times the usual growth, a dose 1,000 times as long was run too, which counts only if its own rise is steep. All those runs start from the clean face, which a longer dose can poison sooner, so a rise can be missed. The amounts are given up to 400 °C, and not for the further runs. All four functionals put every checked deposition from a halide, a carbonyl or RuO4 too far uphill, by about half of its enthalpy's mean size, so a lack of growth, or etching, may be false even where they agree.", "doubt": "Any metal from the precursor by itself grows at this compound face's rates, though it would soon cover the face, so such growth may be false. The precursor's carbon has no sink in the model's main runs, so any that stays shuts the face, and limits the growth by assumption. A lack of deposition by the precursor alone, or a window's upper end, is therefore no sign that it's stable. In the other limit, if its carbon can also become graphite with no barrier, which may be too easy, the precursor alone first goes on depositing at 150 °C in rev-vdW-DF2. Only bare C atoms and chains become graphite, so any other fragments can jam the face, and delay that by over 100 K.", "rev-vdW-DF2": {"outcomes": {"50 to 200 °C": "no growth of NiAl, with solid C favoured", "225 to 250 °C": "self-limited growth, off the film's composition, with solid C favoured", "275 °C": "self-limited growth, off the film's composition, with solid C favoured; the precursor by itself deposits more if its residues can form Ni3C (which is unstable to its elements at 300 °C, and so stands for an impure film)", "300 °C": "no growth of NiAl, with solid C favoured; the precursor by itself deposits more if its residues can form Ni3C (which is unstable to its elements at 300 °C, and so stands for an impure film)", "325 to 350 °C": "no growth of NiAl, with solid C favoured; the co-reactant by itself, from the clean face, goes on depositing its own metal; the precursor by itself deposits more if its residues can form Ni3C (which is unstable to its elements at 300 °C, and so stands for an impure film)", "375 to 650 °C": "the cycles deposit an excess of the co-reactant's metal, with solid C favoured; the co-reactant by itself, from the clean face, goes on depositing its own metal"}, "°C": [100, 150, 200, 250, 300, 350, 400], "Ni in a cycle": [0, 0.027, 0.053, 0.54, 0.01, 0, 0], "Al in a cycle": [0, 0.005, 0.079, 0.79, 0.13, 0.61, 2.4], "Ni from the precursor alone, with no sink for its carbon": [0.011, 0, 0.0064, 0.067, 0.32, 0, 0], "the same if its residues can form solids": [0.011, 0, 0.0069, 0.086, 0.51, 0.75, 0], "Ni from the precursor alone, if its residues can form solids, and its carbon graphite, with no barrier": [0.011, 0.25, 3.2, 39, 420, 3300, 17000], "atoms from Al(C2H5)3 alone, in one dose after a long exposure of the clean face": [0, 0, 0.011, 0.024, 0.13, 0.61, 2.4], "atoms a nm² in a cycle with longer doses of Ni(CH2CHCH2)2": {"250 °C": {"times as long": [1, 10, 100], "Ni": [0.54, 2.2, 7.5], "Al": [0.79, 2.5, 6.7]}, "275 °C": {"times as long": [1, 10, 100], "Ni": [0.83, 3.2, 18], "Al": [1.2, 3.9, 17]}}, "still_changing_in_the_last_cycle": "175 and 300 °C", "earlier_cycles_that_did_grow_where_the_last_doesn't,_if_ten_or_more": {"300 °C": 50}, "C left in broken ligands by its first dose": [6.4, 7.8, 8.6, 8.6, 8.6, 8.6, 8.6], "at_200_°C_where_the_cycles_give_no_growth": {"left_on_each_nm2": {"Al(C2H5)*": 4.7, "Al*": 4.3, "C2*": 4.3}, "most_limiting_step": "Ni(CH2CHCH2)* → Ni(CH2CHCH)* + H*, in the dose and purge of Ni(CH2CHCH2)2. Its barrier on the bare face is 1.24 eV. Made ten times faster both ways, it raises the growth a few cycles later from 0.053 to 0.13, the most of 22 tried that pile up no residue. Over the last 20 of 200 more cycles the mean growth is 0.13 with that haste, and 0.054 without."}}, "r²SCAN+rVV10": {"outcomes": {"50 to 400 °C": "no growth of NiAl, with solid C favoured", "425 to 450 °C": "no growth of NiAl, with solid C favoured; the co-reactant by itself, from the clean face, goes on depositing its own metal", "475 to 650 °C": "the cycles deposit an excess of the co-reactant's metal, with solid C favoured; the co-reactant by itself, from the clean face, goes on depositing its own metal"}, "°C": [100, 150, 200, 250, 300, 350, 400], "Ni in a cycle": [0.0056, 0, 0, 0, 0, 0, 0], "Al in a cycle": [0, 0, 0, 0.025, 0.0085, 0.033, 0.13], "Ni from the precursor alone, with no sink for its carbon": [0, 0, 0, 0, 0, 0, 0], "Ni from the precursor alone, if its residues can form solids, and its carbon graphite, with no barrier": [0, 0.27, 2.1, 24, 280, 2400, 14000], "atoms from Al(C2H5)3 alone, in one dose after a long exposure of the clean face": [0, 0, 0, 0, 0.012, 0.03, 0.14], "still_changing_in_the_last_cycle": "250 to 275 and 375 °C", "C left in broken ligands by its first dose": [6.3, 6.8, 11, 8.6, 8.6, 8.6, 8.6], "at_400_°C_where_the_cycles_give_no_growth": {"left_on_each_nm2": {"Al*": 13, "Al(C2H5)*": 4.7, "C2*": 4.3}, "most_limiting_step": "CHC* + H* → C2H2*, in the dose and purge of Al(C2H5)3. Its barrier on the bare face is 1.12 eV. Made ten times faster both ways, it raises the growth a few cycles later from 0.00011 to 0.0018, the most of 25 tried that pile up no residue. Over the last 20 of 200 more cycles the mean growth is 0.0018 with that haste, and 0.00011 without."}}, "optB88-vdW": {"outcomes": {"50 to 250 °C": "no growth of NiAl, with solid C favoured", "275 to 350 °C": "no growth of NiAl, with solid C favoured; the precursor by itself deposits more if its residues can form Ni3C (which is unstable to its elements at 300 °C, and so stands for an impure film)", "375 to 400 °C": "no growth of NiAl, with solid C favoured", "425 to 450 °C": "no growth of NiAl, with solid C favoured; the co-reactant by itself, from the clean face, goes on depositing its own metal", "475 to 650 °C": "the cycles deposit an excess of the co-reactant's metal, with solid C favoured; the co-reactant by itself, from the clean face, goes on depositing its own metal"}, "°C": [100, 150, 200, 250, 300, 350, 400], "Ni in a cycle": [0, 0.046, 0.0094, 0, 0, 0, 0], "Al in a cycle": [0, 0.0074, 0.013, 0.022, 0, 0.039, 0.13], "Ni from the precursor alone, with no sink for its carbon": [0, 0.024, 0.019, 0.051, 0.52, 0, 0], "the same if its residues can form solids": [0, 0.024, 0.019, 0.065, 0.99, 3.7, 0], "Ni from the precursor alone, if its residues can form solids, and its carbon graphite, with no barrier": [0, 0.052, 1.5, 12, 110, 810, 3600], "atoms from Al(C2H5)3 alone, in one dose after a long exposure of the clean face": [0, 0, 0.0062, 0.019, 0, 0.025, 0.13], "still_changing_in_the_last_cycle": "175, 275 and 375 °C", "C left in broken ligands by its first dose": [5.2, 5.1, 6.2, 8.5, 8.5, 8.6, 8.6], "at_400_°C_where_the_cycles_give_no_growth": {"left_on_each_nm2": {"Al*": 13, "Al(C2H5)*": 4.7, "C2*": 4.3}, "most_limiting_step": "CHC* + H* → C2H2*, in the dose and purge of Al(C2H5)3. Its barrier on the bare face is 0.96 eV. Made ten times faster both ways, it raises the growth a few cycles later from 8.8e-05 to 16, the most of 30 tried that pile up no residue. Over the last 20 of 200 more cycles the mean growth is 16 with that haste, and 8.8e-05 without."}}, "RPBE": {"outcomes": {"50 to 275 °C": "no growth of NiAl", "300 to 600 °C": "no growth of NiAl, with solid C favoured", "625 to 650 °C": "no growth of NiAl, with solid C favoured; the co-reactant by itself, from the clean face, goes on depositing its own metal"}, "°C": [100, 150, 200, 250, 300, 350, 400], "Ni in a cycle": [0, 0, 0, 0, 0, 0, 0], "Al in a cycle": [0, 0, 0, 0, 0, 0, 0.0091], "Ni from the precursor alone, with no sink for its carbon": [0, 0, 0, 0, 0, 0, 0], "Ni from the precursor alone, if its residues can form solids, and its carbon graphite, with no barrier": [0, 0, 0, 0, 0, 0, 0], "still_changing_in_the_last_cycle": "500 to 625 °C", "C left in broken ligands by its first dose": [0, 0, 0, 0, 0, 0, 0], "at_400_°C_where_the_cycles_give_no_growth": {"left_on_each_nm2": {"C2*": 2.3, "Al*": 1.1, "C*": 0.15}, "most_limiting_step": "None was found within a few cycles, but making CHC* + H* → C2H2* ten times faster both ways helps later. Over the last 20 of 200 more cycles the mean growth is 5.3e-05 with that haste, and 7.4e-06 without. No other step was followed so long."}}, "rev-vdW-DF2, if every adsorbate crowds every other": {"50 to 175 °C": "no growth of NiAl, with solid C favoured", "200 °C": "unlimited growth, with solid C favoured", "225 to 250 °C": "growth, with solid C favoured; the deposit rises steeply with a longer dose of Ni(CH2CHCH2)2, to several layers", "275 to 425 °C": "unlimited growth, off the film's composition, with solid C favoured", "450 to 550 °C": "unlimited growth, off the film's composition, with solid C favoured; the precursor by itself deposits more if its residues can form Ni3C (which is unstable to its elements at 300 °C, and so stands for an impure film)", "575 to 650 °C": "unlimited growth, off the film's composition, with solid C favoured; a dose converts or removes nearly all of the main solid within reach, so the amounts may depend on that assumed depth; the precursor by itself deposits more if its residues can form Ni3C (which is unstable to its elements at 300 °C, and so stands for an impure film)"}}, "one_simulated_cycle": {"about": "Cycle 88 of rev-vdW-DF2's simulation at 250 °C, on each nm². Only the largest amounts are given.", "doses": [{"dose": "Ni(CH2CHCH2)2", "gases_given_off_less_taken_up": {"H2(g)": 0.57, "Ni(CH2CHCH2)2(g)": -0.54, "Al(CH2CHCH2)(C2H5)2(g)": 0.16, "Al(C2H5)3(g)": 0.14, "C2H4(g)": 0.012}, "left_after_its_purge": {"C2*": 4.3, "Al*": 4.1, "Al(C2H5)*": 3.8, "Al(CH2CHCH2)*": 0.37}, "change_in_solids": {"Ni2Al3(s)": 0.14, "Ni3Al4(s)": 0.074, "NiAl(s)": 0.046}}, {"dose": "Al(C2H5)3", "gases_given_off_less_taken_up": {"C2H4(g)": 2.2, "H2(g)": 2.0, "Al(C2H5)3(g)": -1.5, "C2H2(g)": 0.6, "Al(CH2CHCH2)(C2H5)2(g)": 0.37, "C2H6(g)": 0.017}, "left_after_its_purge": {"Al*": 4.8, "Al(C2H5)*": 4.5, "C2*": 4.3}, "change_in_solids": {"Ni2Al3(s)": 0.075, "Ni3Al4(s)": -0.039, "NiAl(s)": -0.034}}]}, "simulated_window_up_to_400_°C": {"rev-vdW-DF2": "none", "r²SCAN+rVV10": "none", "optB88-vdW": "none", "RPBE": "none", "agreement": "No functional has one.", "rev-vdW-DF2, if every adsorbate crowds every other": "none", "self-limited growth, without the window's other conditions": {"rev-vdW-DF2": "225 to 275 °C", "r²SCAN+rVV10": "none", "optB88-vdW": "none", "RPBE": "none"}}}